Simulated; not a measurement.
{"formula": "Y3CuSiS7", "space_group": "P6_3", "property": "point defect", "of": {"defect": "N on S's site", "site": ["S", "6c", 0.1072, 0.5835, 0.7375]}, "method": {"name": "DD-RSH-CAM supercell at one k-point, with the atoms held where r²SCAN left them after a search in PBEsol, and corrected for its size", "program": "VASP 6.6.1, with our DFT code for the band gap and the permittivities, and pydefect 0.10.1 for the correction", "known_error": "Four deep acceptors' levels were 0.4 to 1.2 eV deeper than measured."}, "notes": ["Charges from +1 to −1 were calculated, in a supercell of 48 atoms whose images lie 9.9 Å apart. There, at one mean-value k-point, away from Γ, VASP relaxed twelve defect structures with PBEsol, and then, with r²SCAN, the best at each charge that the defect held. A relaxation stops, often at its first step in the second functional, once it is predicted to gain under 4 meV more in the first or 8 meV in the second, and that gain is counted. One that runs out of steps may have up to 50 meV left. The size correction (after Kumagai and Oba) uses a static permittivity of 14.5 to 17.0 by axis. Of three sites it is on the one that is lowest at a charge of −1, by 0.06 and 0.84 eV in PBEsol. Its other charges were started only there, and on another site its levels may differ.", "Only the nearest neighbours are listed, so longer bonds may be left out.", "The remaining notes are on the crystal's structure and ground state.", "r²SCAN puts Cu's and Ag's filled d levels too high, so such a compound's gap is typically 0.6 to 1.1 eV too narrow, and can close."], "caution": "Some of these results are doubtful; see the notes after them.", "structure": {"cell": {"a": 9.887, "c": 5.704}, "sites": [["Y", "6c", 0.1291, 0.3574, 0], ["Cu", "2a", 0, 0, 0.4558], ["Si", "2b", "1/3", "2/3", 0.5892], ["S", "2b", "1/3", "2/3", 0.2209], ["S", "6c", 0.0941, 0.2565, 0.4713], ["S", "6c", 0.1072, 0.5835, 0.7375]], "relaxed_in": "r²SCAN", "starting_structure": "a calculated one from the Materials Project"}, "values": {"host_band_gap_eV": 3.12, "stable_charges": [1, 0, -1], "transition_levels": [{"charges": "+1/0", "above_valence_band_eV": 0.82, "below_conduction_band_eV": 2.3}, {"charges": "0/-1", "above_valence_band_eV": 0.93, "below_conduction_band_eV": 2.19}]}, "ground_state": {"method": "r²SCAN", "program": "our DFT code", "energy_above_hull_meV_per_atom": 0, "magnetic_order": "none"}, "notes_on_the_results": {"notes": ["VASP then ran DD-RSH-CAM on three of the defect's structures and on the perfect cell, with the atoms held. Those are the states that were stable in r²SCAN or might become so, and the hybrid hasn't tested any other charge. The valence-band top is the perfect cell's highest level, moved by r²SCAN's step from its k-point to the true top, and the gap of 3.1 eV is DD-RSH-CAM's by our DFT code. DD-RSH-CAM's share of exact exchange falls from 100% at short range to 15% at long range, which is the inverse of the crystal's electronic permittivity, and is half way between at 0.4 Å. In our tests DD-RSH-CAM gives Cu₂O its measured gap, but makes those of CuCl, CuBr and CuI 0.5 to 0.8 eV too wide.", "As the Fermi level rises through the gap, the defect's charge goes from +1 to 0, then −1. (+1/0) lies 0.82 eV above the valence-band top and 2.30 eV below the conduction-band bottom. (0/−1) lies 0.93 eV above the valence-band top and 2.19 eV below the conduction-band bottom.", "Counting from the valence-band top, the study from r²SCAN's energies, in HSE06's gap of 2.7 eV, has (+1/−1) at 0.52 eV. That puts (+1/−1) 2.23 eV below HSE06's conduction-band bottom.", "At a charge of −1, it has 1 Si at 1.70 Å and 3 Y at 2.23 to 2.74 Å, where S had 1 Si at 2.13 Å and 3 Y at 2.79 to 3.00 Å, and one Y atom has moved 1.0 Å towards the defect's site. At a charge of 0, with one unpaired electron and 81% of the atoms' spin on one Cu, it has 1 Si at 1.70 Å and 3 Y at 2.22 to 2.75 Å, where S had 1 Si at 2.13 Å and 3 Y at 2.79 to 3.00 Å, and lies 0.3 Å off the site, and one Y atom has moved 1.0 Å towards the defect's site. At a charge of +1, it has 1 Si at 1.78 Å, 1 S at 1.80 Å and 2 Y at 2.51 Å, where S had 1 Si at 2.13 Å and 3 Y at 2.79 to 3.00 Å (of which 1 Y is now 4.21 Å away), and lies 1.3 Å off the site.", "The charge 0 is stable by only 0.06 eV, which is within this method's error, so it may not be stable at all."]}, "run_times": {"this_property": ["Our DFT code, r²SCAN DFPT permittivity and Born charges with their ground state (24 atoms, 45 k-points, further k-points of its own for the field's response): 36 s on 16 vCPUs (AMD EPYC).", "Our DFT code, RPA@r²SCAN dielectric matrix at one q-point with its ground state (24 atoms, 2 k-points, 2,014 empty bands, 150 eV screening cutoff): 2.4 min on 16 vCPUs (Intel Xeon).", "Our DFT code, DD-RSH-CAM single point (24 atoms, 36 k-points): 4.2 min on 16 vCPUs (Intel Xeon).", "Our DFT code, DD-RSH-CAM's screened stand-in single point with band energies (24 atoms, 36 k-points, bands at 2 k-points): 4.9 min on 16 vCPUs (Intel Xeon).", "Our DFT code, r²SCAN single point (24 atoms, 36 k-points): 24 s on 4 vCPUs (Intel Xeon).", "Our DFT code, HSE06 single point with band energies (24 atoms, 36 k-points, bands at 2 k-points): 3.7 min on 16 vCPUs (Intel Xeon).", "Our DFT code, r²SCAN single point with band energies (24 atoms, 45 k-points, bands at 4 k-points): 35 s on 4 vCPUs (Intel Xeon).", "Our DFT code, r²SCAN DFPT Γ-point phonons, permittivity and Born charges with their ground state (24 atoms, 45 k-points, further k-points of its own for the field's response): 1.9 min on 16 vCPUs (AMD EPYC).", "pydefect, finite-size charge corrections, 26 runs: 1 to 5 s each on 4 vCPUs (AMD EPYC), summing to 85 s.", "Its runs, timed or not, include those on the perfect crystal, and the semilocal search for the defect's structures."]}}